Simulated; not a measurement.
{"defect": "a vacancy of N", "passivant": "Cl", "place": "1.5 Å into the GaN from interface 1, the Ga face, (0001), of GaN under Al₂SiO₅", "stack": "Al₂SiO₅ on GaN(0001)", "series": ["the passivants of one N vacancy (at N122, a vacancy of N) in a stack of Al₂SiO₅ on GaN(0001), by the passivant"], "model": "The clean cell has 275 atoms and is 11.5 × 11.5 Å in the plane. It repeats 13 Å of GaN and 11 Å of amorphous Al₂SiO₅, with no vacuum. The cell is a periodic stack of 13 Å of GaN(0001), at its own r²SCAN lattice in the plane, and 11 Å of amorphous Al₂SiO₅, of about 2.8 g/cm³. The channel's two faces have 14 Ga–O, 7 N–Al, 5 N–Si, 3 N–H and 1 Ga–H bonds. The film has just enough oxygen to close every shell. The learned potentials NEP89 and PET-MAD melted the film and cooled it over about 110 ps, with restraints that kept the faces' chosen bonds, the layers and a small dipole, and kept it from crystallising. It was chosen from several such quenches for a clean gap and a weak field in the channel, in r²SCAN. r²SCAN made and undid 12 defects in it, to let it settle, and relaxed its atoms and its period. A real interface has many local structures, and this is only one model.", "method": "Plane-wave PAW DFT in our DFT code, with waves that fade out about a cutoff of 510 eV and end at 561, the one k-point (¼, ¼, ¼) and 0.01 eV of Gaussian smearing. The meta-GGA r²SCAN and the screened hybrid HSE06 each relaxed all the atoms, at a fixed lattice. The learned potential PET-MAD, which knows no charge, relaxed 86 starts of the bare defect and 52 with the passivant, and proposed their forms. Rough neutral single points, and then the relaxed states' orbitals, suggested which charges could be stable with the Fermi level between about -0.8 and 4.8 eV on HSE06's scale below. No charge past ±4 was tried, nor past ±2 in a cell that differs from the clean one only by an O atom or an added H. r²SCAN relaxed the likeliest forms, and any that were built by rule, with the charge +3, +2, +1, 0, −1, −2, −3 or −4 when bare and +2, +1 or 0 with the passivant. In each charge that the bare defect or the passivated one held, it also relaxed any new form among the lowest two that another learned potential found from those forms and 32 or more distortions. For the bare and the passivated defect that search had two rounds, whose starts and forms are counted together, repeats included. The second had more and other distortions, and handed up to twice as many forms to r²SCAN. In the end, in the model of the images, one Gaussian and its dipole were replaced, unless that gave a lower energy, by three Gaussian charges of either sign, at the defect's centre and 4 Å above and below it, which add up to its own and are fitted to the far atoms' potential. The forms were then ranked again. HSE06 relaxed the lowest of them, and further starts. Each charge's lowest state was then solved again with a free spin and a search for lower electronic states. A charge counts only if it stays at the defect, and its periodic images are removed by this study's own solution of Komsa and Pasquarello's model for layered dielectrics. The single points are only of the charges that HSE06 holds. So small a cell can't show a shallow level. A layer's band edges are calculated apart, in the same functional on a k-mesh, and lined up by the potential at its inner atoms. They are the bulk material's, and lack a thin layer's confinement, though a monolayer's are those of the lone sheet. A crystal's have r²SCAN's shift from spin–orbit coupling, which nothing else has, and a glass's lie in the tails of its bands. No energy has vibrations or temperature.", "known_errors": "Against 10 measured activation energies of H₂'s reaction with dangling bonds and of the H's loss, with zero-point terms, HSE06 was 0.35 eV off on average (16% of their size). That missed our marks, but beat predicting no change between like cases. The others' mean misses were: HISS 0.36 eV (17%), r²SCAN 0.39 eV (18%). At the Si and Ge of a channel, its barriers counted from H₂ in the gas were on average 0.33 eV too low (21%), and its energies to free an H atom 0.48 eV too high (18%). Some of the measured barriers count from H₂ dissolved in the oxide, which could move that first error by 0.1 eV (6%) either way. Those are all in Si, SiGe, SiC or SiO₂, and no other material's, passivant's or step's energy was checked. r²SCAN's anharmonic X–H stretches were on average 2.6% from 12 measured ones, some of them on free surfaces. That failed our check, as it did no better between like cases than predicting no change. Against 10 measured levels of dangling bonds at Si and SiC under SiO₂, HSE06 was 0.58 eV off on average (28% of the gap). That failed our check, as it did no better between like cases than predicting no change. On Si its +1/0 levels were on average 0.31 eV too low (28%), and its 0/−1 levels 0.13 eV too high (12%). On SiC those of a C adatom over a second-layer C, which may not be the measured centre, were 2.01 eV too high (62%). On the hollow site, which was tried afterwards, its +1/0 level was 0.43 eV too low (13%), and its 0/−1 level 0.92 eV too high (28%). Against 46 measured levels of main-group defects in bulk crystals, placed in the middle of such stacks' channels, HSE06 gave a value for 43, and was 0.13 eV off on average (7% of the gap). That missed our marks, but beat predicting no change between like cases. Against 24 measured levels of transition metals placed likewise, HSE06 was 0.18 eV off on average (13% of the gap). That passed our check. Against 9 measured levels in insulators, which are less surely assigned, HSE06 gave a value for 7, and was 0.54 eV off on average (8% of the insulator's calculated gap), mostly too low. That missed our marks, but beat predicting no change between like cases. Against 36 measured valence offsets at insulators, HSE06 was 0.73 eV off on average (36% of their size), mostly too low. That missed our marks, but beat predicting no change between like cases. HSE06's isotropic hyperfine couplings were a median of 22% from 9 measured ones. That missed our marks, but beat predicting no change between like cases. A 4×4 k-mesh moved r²SCAN's formation energies of seven defects by up to 0.03 eV (about 1%) in a stack on Si that is 12 Å wide, and a Si vacancy's by 0.18 eV (about 5%) in one of 11 Å. The search for forms had one round unless the method says two, and it can miss a lower one, above all in a glass. After one round, a harder search put some charge over 0.1 eV lower in r²SCAN in 18 of 70 random defects, by 0.55 eV on average (19% of those formation energies) and up to 1.3. After two, a third round did so in 8 of 50 others, by 0.47 eV on average (23% of those formation energies) and up to 1.0. A state with fewer than two unpaired electrons had our DFT code's light search for lower electronic states, and its standard one lowered none of 180 such states. In 139 defects, VASP's r²SCAN levels on the same structures differed by 0.02 eV on average (0.8% of the first layer's HSE06 gap). In 73 cases drawn at random, a wider search from another seed found a passivated form over 0.1 eV lower in r²SCAN for 21, by up to 3.44 eV (74% of its binding energy). In 69 cases, VASP's r²SCAN binding energy on the same structures differed by 0.03 eV on average (0.5%).", "notes": ["Bare: In HSE06's charge +3, +2 and +1 a neighbouring O has moved into the vacant site and left its own, which makes another defect. So a level between such a charge and another joins two different defects.", "Bare: In HSE06 these atoms have left their sites in the clean stack, by up to 2.6 Å: in charge +3, O217; in charge +2, O158 and O217. The energies and levels of such a charge include that rearrangement.", "Bare: In HSE06's charge +2 the stack has rebonded well beyond the defect, and an atom over 5 Å away has moved by over 1 Å. Its energy and levels include that rearrangement.", "Bare: At a level outside the gap of GaN, one of the two charges would in time give its carrier to those bands. It stays at the defect here, since this thin cell's gap is wider or its own atoms hold it.", "With the passivant: None of the other charges that were tried gave HSE06 a deep level in that range. This cell can't show a shallow level.", "Bare: In a separate study, in a cell of twice the area, charge −2 didn't stay at the defect or gave no result, so it may be bound only by the small cell."], "conventions": "Edges, levels and orbitals count from each functional's own valence edge of GaN, where that layer comes nearest to the bare defect. A built-in field makes that edge vary with depth, which moves any energy that changes the charge. A binding energy is what it takes to remove the passivant, and a reaction energy is negative where passivation gives energy off. An energy at an edge or at mid-gap has the Fermi level there in GaN, and each defect in its lowest held charge. Atoms keep their numbers in the clean stack, added ones follow those, and z runs across the layers. Each near atom is at its periodic image nearest the defect, so a bond may cross the cell's edge. An IAO charge is an atom's charge in our DFT code's intrinsic atomic orbitals.", "band_edges_eV": {"HSE06": {"GaN": {"valence": 0.0, "conduction": 3.21}, "amorphous Al₂SiO₅": {"valence": -0.78, "conduction": 4.93}}, "HISS": {"GaN": {"valence": 0.0, "conduction": 4.06}, "amorphous Al₂SiO₅": {"valence": -1.03, "conduction": 5.73}}, "TASK": {"GaN": {"valence": 0.0, "conduction": 3.11}, "amorphous Al₂SiO₅": {"valence": -0.62, "conduction": 5.9}}, "r²SCAN": {"GaN": {"valence": 0.0, "conduction": 2.36}, "amorphous Al₂SiO₅": {"valence": -0.51, "conduction": 4.11}}, "G₀W₀ from HSE06, in the bulk crystal, on HSE06's scale, with no like correction to the defect's levels": {"known_error": "G₀W₀'s edges aren't shown to be better than the hybrids'. It has no vertex terms or vibrations, its gap of Si is 1.41 eV, or 26% over the 1.12 measured at room temperature, and a start from r²SCAN made seven crystals' gaps 6 to 15% narrower.", "GaN": {"valence": -0.8, "conduction": 3.11}}}, "binding_energy_eV": {"against a free Cl atom": {"with both in charge +2": {"HSE06": 2.23, "HISS": 2.51, "r²SCAN": 2.38}, "at the valence edge": {"HSE06": -0.24, "HISS": -0.41, "r²SCAN": 0.58}, "at mid-gap": {"HSE06": 1.36, "HISS": 1.62, "r²SCAN": 1.76}, "at the conduction edge": {"HSE06": 0.52, "HISS": -0.2, "r²SCAN": 1.26}}}, "reaction_energy_at_mid-gap_eV": {"exchanging atoms with Cl₂ molecules": {"HSE06": -0.06, "HISS": -0.41, "r²SCAN": -0.46}, "from HCl, giving off 1/2 H₂": {"HSE06": 0.92, "HISS": 0.61, "r²SCAN": 0.51}}, "effect on the gap of GaN": {"bare, it has a deep level in the gap; with the passivant, it has the charge +2 across the gap, as a fixed charge or an ionised donor": ["HSE06", "HISS", "r²SCAN"]}, "lowest_held_charges_as_the_Fermi_level_rises_through_that_gap": {"bare": {"HSE06": ["+3", "+1", "−1"], "HISS": ["+3", "+1", "−1"], "TASK": ["+3", "+1", "−1"], "r²SCAN": ["+3", "+1"]}, "passivated": {"HSE06": ["+2"], "HISS": ["+2"], "r²SCAN": ["+2"]}}, "charge_transition_levels_eV": {"bare": {"+3/+2, which are never the lowest together in HSE06": {"HSE06": 2.47, "HISS": 2.93, "TASK": 1.97, "r²SCAN": 1.81}, "+3/+1": {"HSE06": 2.12, "HISS": 2.6, "TASK": 1.85, "r²SCAN": 1.52}, "+2/+1, which are never the lowest together in HSE06": {"HSE06": 1.77, "HISS": 2.27, "TASK": 1.73, "r²SCAN": 1.24}, "+1/0, which are never the lowest together in HSE06": {"HSE06": 3.39, "HISS": 3.92, "TASK": 2.81, "r²SCAN": 2.69}, "+1/−1": {"HSE06": 3.07, "HISS": 3.59, "TASK": 2.55, "r²SCAN": 2.44}, "0/−1, which are never the lowest together in HSE06": {"HSE06": 2.76, "HISS": 3.26, "TASK": 2.28, "r²SCAN": 2.19}, "−1/−2": {"HSE06": 4.36, "HISS": 5.05, "TASK": 4.16}, "−2/−3": {"HSE06": 4.41, "HISS": 4.82, "TASK": 3.96}}, "passivated": "No deep level was found."}, "agreement_of_the_functionals": {"spread_of_the_binding_energy_at_mid-gap": "0.40 eV, or 29% of HSE06's binding energy", "all_give_the_reaction_with_the_elements_one_sign": true, "all_give_one_effect_on_the_gap": true}, "bare_at_mid-gap_in_HSE06": [{"charge": "+3", "net_spin_moment_mu_B": 0, "atoms": [{"atom": "Ga140", "bonds_angstrom": {"N126": 1.872, "O155": 1.89, "N127": 1.904, "O152": 1.98}, "bond_angles_degrees": [100.4, 106.8, 109.3, 110.7, 112.8, 116.0], "iao_charge": 0.98, "iao_charge_in_the_clean_stack": 0.93}, {"atom": "Ga137", "bonds_angstrom": {"O217": 1.875, "N123": 1.884, "N121": 1.888, "O152": 1.976}, "bond_angles_degrees": [99.6, 103.9, 107.6, 111.2, 112.3, 119.8], "iao_charge": 0.98, "iao_charge_in_the_clean_stack": 0.92}, {"atom": "Ga107", "bonds_angstrom": {"N98": 1.897, "N95": 1.904, "N92": 1.91, "O152": 2.09}, "bond_angles_degrees": [103.9, 104.5, 105.0, 113.5, 113.9, 114.6], "iao_charge": 0.9, "iao_charge_in_the_clean_stack": 0.85}, {"atom": "Ga143", "bonds_angstrom": {"O158": 1.852, "N129": 1.919, "N125": 1.936, "O152": 2.077}, "bond_angles_degrees": [94.5, 104.9, 105.8, 111.0, 115.4, 121.8], "iao_charge": 1.02, "iao_charge_in_the_clean_stack": 0.95}, {"atom": "O152", "bonds_angstrom": {"Ga137": 1.976, "Ga140": 1.98, "Ga143": 2.077, "Ga107": 2.09}, "bond_angles_degrees": [103.5, 105.5, 109.7, 110.4, 112.6, 115.0], "iao_charge": -0.7, "iao_charge_in_the_clean_stack": -0.84}, {"atom": "Al189", "bonds_angstrom": {"O155": 1.759, "O217": 1.767, "O267": 1.796, "O156": 1.883}, "bond_angles_degrees": [82.1, 95.1, 99.1, 112.6, 115.9, 130.7], "iao_charge": 1.39, "iao_charge_in_the_clean_stack": 1.34}, {"atom": "Al195", "bonds_angstrom": {"O163": 1.794, "O151": 1.797, "O182": 1.824, "O217": 1.825}, "bond_angles_degrees": [89.7, 98.2, 99.4, 102.2, 128.7, 145.0], "iao_charge": 1.39, "iao_charge_in_the_clean_stack": 1.35}, {"atom": "O154", "bonds_angstrom": {"Si238": 1.575, "Ga139": 1.823}, "bond_angles_degrees": [144.5], "iao_charge": -0.86, "iao_charge_in_the_clean_stack": -0.85}], "distances_across_the_defect_angstrom": {"Ga137–Ga107": 3.19, "Ga140–Ga107": 3.24, "Ga137–Ga143": 3.31, "Ga140–Ga143": 3.33, "Ga140–Ga137": 3.34, "Ga107–Ga143": 3.47}, "new_bonds_angstrom": {"Ga107–O152": 2.09, "Ga137–O217": 1.88, "Ga140–O152": 1.98, "Ga143–O152": 2.08, "Al176–O226": 2.03, "O182–Si258": 1.73, "Al195–O217": 1.82, "O198–Al246": 2.06, "O219–Al232": 1.94, "O266–Al271": 1.99}, "broken_bonds_angstrom": {"O152–Al189": 3.29, "O152–Al195": 4.3, "O154–Al235": 2.61, "Al178–O219": 2.97, "O183–Al234": 2.62, "Al184–O251": 2.62, "O217–Si258": 3.21, "O240–Al271": 3.33}, "largest_move_of_a_host_atom_angstrom": {"within 5 Å": 3.0, "beyond": 1.0}, "included_correction_for_periodic_images_eV": 1.25}], "passivated_in_HSE06": [{"charge": "+2", "net_spin_moment_mu_B": 0, "atoms": [{"atom": "Cl276", "bonds_angstrom": {"Ga140": 2.315, "Ga137": 2.371, "Ga107": 2.474, "Ga143": 2.651}, "bond_angles_degrees": [102.9, 104.1, 109.6, 111.6, 112.1, 116.0], "iao_charge": 0.02}, {"atom": "O154", "bonds_angstrom": {"Si238": 1.629, "Ga139": 1.889, "Ga143": 2.168}, "bond_angles_degrees": [84.7, 123.1, 141.9], "iao_charge": -0.83, "iao_charge_in_the_clean_stack": -0.85}, {"atom": "Al235", "bonds_angstrom": {"O157": 1.71, "O153": 1.785, "O203": 1.797, "O185": 1.828}, "bond_angles_degrees": [99.0, 106.2, 108.3, 109.6, 111.2, 121.8], "iao_charge": 1.35, "iao_charge_in_the_clean_stack": 1.32}, {"atom": "Al174", "bonds_angstrom": {"O270": 1.671, "O266": 1.792, "O171": 1.898, "O250": 1.967}, "bond_angles_degrees": [83.9, 87.5, 111.2, 113.9, 117.7, 129.5], "iao_charge": 1.37, "iao_charge_in_the_clean_stack": 1.35}, {"atom": "O211", "bonds_angstrom": {"Si215": 1.618, "Al261": 1.768}, "bond_angles_degrees": [121.8], "iao_charge": -0.9, "iao_charge_in_the_clean_stack": -0.88}, {"atom": "O219", "bonds_angstrom": {"Al261": 1.698, "Al178": 1.799}, "bond_angles_degrees": [133.5], "iao_charge": -0.92, "iao_charge_in_the_clean_stack": -0.91}, {"atom": "Al222", "bonds_angstrom": {"O263": 1.753, "O216": 1.796, "O248": 1.807, "O267": 1.843}, "bond_angles_degrees": [93.6, 96.0, 100.2, 107.8, 117.7, 137.5], "iao_charge": 1.39, "iao_charge_in_the_clean_stack": 1.36}, {"atom": "Al246", "bonds_angstrom": {"O226": 1.726, "O218": 1.738, "O193": 1.821, "O203": 1.857}, "bond_angles_degrees": [92.6, 101.3, 104.2, 104.2, 104.2, 144.9], "iao_charge": 1.38, "iao_charge_in_the_clean_stack": 1.35}], "new_bonds_angstrom": {"Ga107–Cl276": 2.47, "Ga137–Cl276": 2.37, "Ga140–Cl276": 2.31, "Ga143–O154": 2.17, "Ga143–Cl276": 2.65, "Al206–O249": 2.07, "Al231–O256": 2.21}, "broken_bonds_angstrom": {"O154–Al235": 2.8, "Al174–O211": 2.47, "O219–Al222": 2.61, "Al246–O260": 2.5}, "largest_move_of_a_host_atom_angstrom": {"within 5 Å": 0.8, "beyond": 0.54}, "included_correction_for_periodic_images_eV": 0.5, "near_atoms_angstrom": {"Cl276": [0.0, 0.0, 0.0], "Ga140": [2.12, 0.71, 0.61], "Ga137": [-1.59, 1.66, 0.59], "Ga107": [0.02, 0.11, -2.47], "Ga143": [-0.61, -2.35, 1.06], "O152": [-1.34, 1.27, 2.35], "N125": [-2.22, -2.13, -0.03], "O158": [0.25, -1.86, 2.56], "N129": [0.85, -3.08, 0.0], "N126": [3.13, -0.64, -0.18], "N98": [-0.42, -1.71, -2.71], "N121": [-3.15, 0.89, -0.09], "O155": [1.98, 1.0, 2.42], "N127": [2.22, 2.44, -0.13], "N92": [-1.33, 1.4, -2.7], "N95": [1.8, 0.64, -2.75], "N123": [-0.89, 3.25, -0.07], "O154": [-2.0, -3.65, 2.09], "Ga139": [-2.7, -3.99, 0.37], "O267": [0.68, 2.38, 4.7], "Si238": [-2.46, -3.42, 3.63], "O153": [-2.51, 4.67, 2.43], "O157": [0.39, -5.35, 2.37], "Al222": [0.36, 1.52, 6.3], "O185": [-0.56, 4.57, 4.69], "Al235": [-1.33, 5.61, 3.39], "O248": [1.95, 0.66, 6.38], "O203": [-1.79, -4.71, 4.43], "O263": [-0.7, 0.27, 6.91], "O270": [-5.27, -0.08, 4.99], "O219": [-1.9, 2.76, 6.71], "O193": [-3.74, 4.61, 4.89], "Al178": [-0.8, 4.18, 6.63], "O216": [0.51, 3.03, 7.27], "O266": [4.35, 0.77, 7.14], "O250": [-3.75, 0.61, 7.5], "Al246": [-2.78, -5.4, 5.85], "O226": [-3.33, -3.99, 6.69], "Al261": [-3.42, 2.51, 7.43], "O211": [-4.9, 2.72, 6.49], "Al174": [-5.48, 0.32, 6.6], "Si215": [-5.18, 4.05, 5.62], "O218": [-2.03, 5.46, 6.95], "O171": [5.88, -1.18, 7.76]}}], "charges_tried_and_not_held_with_the_passivant": {"HSE06": {"+1": "an electron lay in the stack's own empty states, wholly or in part"}, "r²SCAN": {"+1": "an electron lay in the stack's own empty states, wholly or in part", "0": "an electron lay in the stack's own empty states, wholly or in part"}}, "run_times": ["r²SCAN relaxation in our DFT code, 58 runs (274 to 275 atoms): 99 to 2,020 s each on 16 vCPUs (AMD EPYC, AMD EPYC 9755, AMD EPYC 9R45, Intel Xeon, Intel Xeon 6975P-C).", "search of the defect's forms with the learned potential PET-MAD, 4 runs (274 to 275 atoms): 159 to 286 s each on 16 vCPUs (Intel Xeon).", "r²SCAN single point with a search for lower states in our DFT code, 10 runs (274 to 275 atoms): 134 to 938 s each on 16 vCPUs (AMD EPYC, Intel Xeon).", "r²SCAN rough single points on the proposed forms in our DFT code, 11 runs (274 to 275 atoms): 66 to 222 s each on 16 vCPUs (AMD EPYC, AMD EPYC 9755, Intel Xeon, Intel Xeon 6975P-C, Intel Xeon Platinum 8488C).", "relaxations with a learned potential, and not DFT, 14 runs (274 to 275 atoms): 9 to 18 s each on one shared H100.", "HSE06 relaxation in our DFT code (275 atoms): 426 s on 16 vCPUs (AMD EPYC).", "HSE06 single point with a search for lower states in our DFT code (275 atoms): 43 s on one H200.", "HSE06 relaxation in our DFT code, 11 runs (274 to 275 atoms): 19 to 41 s each on one H100.", "HSE06 single point with a search for lower states in our DFT code, 7 runs (274 atoms): 679 to 2,509 s each on 32 vCPUs (AMD EPYC, Intel Xeon).", "r²SCAN relaxation in our DFT code, 12 runs (275 atoms): 13 to 20 s each on one H100.", "r²SCAN single point with a search for lower states in our DFT code, 2 runs (274 to 275 atoms): 13 to 14 s each on one H100.", "HSE06 single point with a search for lower states in our DFT code (275 atoms): 40 s on one H100.", "HISS single point with a search for lower states in our DFT code, 7 runs (274 atoms): 843 to 1,875 s each on 32 vCPUs (AMD EPYC, AMD EPYC 9755, Intel Xeon).", "HISS single point with a search for lower states in our DFT code, 2 runs (275 atoms): 58 to 75 s each on one H100.", "TASK single point with a search for lower states in our DFT code, 8 runs (274 to 275 atoms): 131 to 837 s each on 16 vCPUs (AMD EPYC, Intel Xeon)."]}